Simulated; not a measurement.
{"formula": "AgMgInSe3", "space_group": "Cm", "property": "Seebeck coefficient against doping and temperature", "of": {"carriers": "electrons"}, "method": {"name": "Boltzmann equation at a constant relaxation time, on r²SCAN's bands with spin–orbit coupling and without rVV10", "program": "The DFT code and BoltzTraP2 26.3.1", "known_error": "In our tests on 18 doped crystals with gaps under 1 eV in r²SCAN, it missed 76 measured coefficients by 24 μV/K in the median, and nine in ten by under 100."}, "notes": ["BoltzTraP2 interpolated the bands from 451 k-points that symmetry leaves distinct, and misses further points near the edges by about 1 meV.", "Each mass is that of one parabolic band with as many electrons and the same conductivity or Seebeck coefficient. Those are of the electrons alone, and count the undoped crystal's own among them.", "The values without an axis are for grains of all orientations side by side. In so low a symmetry the axes are the conductivity's principal ones, which are found anew at each doping and temperature.", "While one sign of carrier conducts, the coefficient depends on how the relaxation time changes with energy, and not on its length. The second set of values has scattering in proportion to the density of states, which in doped crystals missed measurements by more, nearly always falling short, and sometimes had the wrong sign.", "The highest power factor is sought among the dopings of 10¹⁷ to 10²¹ per cm³ that give the coefficient the carriers' own sign, and leave the Fermi level within 0.5 eV of the gap.", "Doping only moves the Fermi level in the static crystal's bands, which is crude at 10²¹ per cm³. Phonon drag and polarons are left out, and whether the crystal can be so doped or so heated isn't calculated.", "The remaining notes are on the crystal's structure and ground state.", "r²SCAN+rVV10 puts Cu's and Ag's filled d levels too high, so such a compound's gap is typically 0.6 to 1.1 eV too narrow, and can close."], "caution": "Some of these results are doubtful; see the notes after them.", "structure": {"cell": {"a": 14.105, "b": 4.231, "c": 6.042, "beta": 115.62}, "sites": [["Ag", "2a", 0, 0, 0], ["Mg", "2a", 0.3367, 0, 0.3397], ["In", "2a", 0.6652, 0, 0.652], ["Se", "2a", 0.1716, 0, 0.9194], ["Se", "2a", 0.4973, 0, 0.2547], ["Se", "2a", 0.8312, 0, 0.5721]], "relaxed_in": "r²SCAN+rVV10", "starting_structure": "a calculated one, made by putting other elements into a structure from the Materials Project or the Crystallography Open Database and relaxing it with the learned potential PET-OMat"}, "values": {"net_doping_per_cm3": [1e+18, 1e+19, 1e+20, 1e+21], "seebeck_coefficient_microvolt_per_K": {"300 K": [-244, -90, -26, null], "600 K": [-336, -158, -52, null], "900 K": [-322, -209, -80, null]}, "seebeck_coefficient_with_scattering_by_density_of_states_microvolt_per_K": {"300 K": [-192, -51, -4, null], "600 K": [-276, -103, -10, null], "900 K": [-306, -144, -19, null]}, "seebeck_coefficient_by_axis_microvolt_per_K": {"best conducting": {"300 K": [-244, -90, -28, null], "600 K": [-336, -159, -56, null], "900 K": [-263, -210, -87, null]}, "second": {"300 K": [-245, -90, -26, null], "600 K": [-337, -159, -51, null], "900 K": [-363, -209, -77, null]}, "third": {"300 K": [-244, -89, -24, null], "600 K": [-336, -157, -48, null], "900 K": [-366, -206, -71, null]}}, "conductivity_over_relaxation_time_1e18_per_ohm_m_s": {"300 K": [0.19, 1.7, 11, null], "600 K": [0.17, 1.6, 11, null], "900 K": [0.21, 1.4, 10, null]}, "conductivity_over_relaxation_time_by_axis_1e18_per_ohm_m_s": {"best conducting": {"300 K": [0.22, 2.0, 13, null], "600 K": [0.2, 1.8, 13, null], "900 K": [0.26, 1.7, 13, null]}, "second": {"300 K": [0.18, 1.6, 11, null], "600 K": [0.16, 1.5, 11, null], "900 K": [0.19, 1.4, 10, null]}, "third": {"300 K": [0.16, 1.4, 8.9, null], "600 K": [0.14, 1.3, 8.7, null], "900 K": [0.17, 1.2, 8.2, null]}}, "undoped_seebeck_coefficient_microvolt_per_K": {"600 K": -365, "900 K": -243}, "undoped_seebeck_coefficient_with_scattering_by_density_of_states_microvolt_per_K": {"600 K": -552, "900 K": -362}, "undoped_seebeck_coefficient_by_axis_microvolt_per_K": {"best conducting": {"600 K": -140, "900 K": -72}, "second": {"600 K": -547, "900 K": -386}, "third": {"600 K": -595, "900 K": -416}}, "undoped_conductivity_over_relaxation_time_1e18_per_ohm_m_s": {"600 K": 0.0075, "900 K": 0.12}, "undoped_conductivity_over_relaxation_time_by_axis_1e18_per_ohm_m_s": {"best conducting": {"600 K": 0.011, "900 K": 0.17}, "second": {"600 K": 0.0064, "900 K": 0.099}, "third": {"600 K": 0.0054, "900 K": 0.083}}, "undoped_carriers_of_each_sign_per_cm3": {"600 K": 3.7e+16, "900 K": 6.4e+17}, "fermi_level_above_the_conduction_band_bottom_eV": {"300 K": [0.0, 0.11, 0.41, null], "600 K": [-0.07, 0.08, 0.4, null], "900 K": [-0.14, 0.04, 0.38, null]}, "conductivity_mass_in_electron_masses": {"300 K": [0.15, 0.17, 0.25, null], "600 K": [0.17, 0.18, 0.26, null], "900 K": [0.19, 0.2, 0.27, null]}, "seebeck_mass_in_electron_masses": {"300 K": [0.14, 0.15, 0.19, null], "600 K": [0.15, 0.15, 0.19, null], "900 K": [0.16, 0.16, 0.2, null]}, "highest_power_factor_over_relaxation_time_1e10_W_per_m_K2_s": {"300 K": 1.5, "600 K": 4.0, "900 K": 7.2}, "doping_at_that_power_factor_per_cm3": {"300 K": 5e+18, "600 K": 1e+19, "900 K": 3e+19}, "seebeck_coefficient_at_that_power_factor_microvolt_per_K": {"300 K": -132, "600 K": -136, "900 K": -133}, "gap_of_these_bands_eV": 0.69}, "ground_state": {"method": "r²SCAN+rVV10", "program": "dft", "energy_above_hull_meV_per_atom": 26, "magnetic_order": "none"}, "notes_on_the_results": {"notes": ["The undoped crystal's own electrons and holes change the coefficient by 10 μV/K or more up to 10¹⁸ per cm³ at 900 K, and the second set's often at heavier doping and lower temperature too. Those values hang on the gap, and on giving electrons and holes the same relaxation time. r²SCAN usually makes a gap too narrow. HSE06 gives these bands a gap of 1.21 eV.", "The bands have a gap of 0.69 eV, against a gap of 0.69 eV without spin–orbit coupling.", "Within 0.3 eV of their bottom, the conduction bands have minima at Γ (one valley).", "The undoped values hang on the gap, and the coefficient above all on the assumption that electrons and holes have the same relaxation time. At 600 K they hold only for a perfect crystal, since a real one's defects can outnumber so few carriers. At 300 K the gap is too wide for the sums to give them.", "A null Seebeck coefficient at one doping is where the Fermi level would lie over 0.5 eV beyond the gap, which wasn't calculated."]}, "run_times": {"this_property": ["r²SCAN single point, 2 runs (6 atoms): 5 s (60 k-points) and 15 s (243 k-points) on 4 vCPUs.", "r²SCAN single point with band energies (6 atoms, 135 k-points, bands at 205 k-points): 7 s on 16 vCPUs (AMD EPYC).", "r²SCAN single point with band energies (6 atoms, 135 k-points, bands at 10 k-points): 6 s on 4 vCPUs (AMD EPYC 9R45).", "r²SCAN+SOC single point with band energies, 4 runs (6 atoms, 135 k-points): from 18 s (bands at 33 k-points) to 50 s (bands at 247 k-points) on 16 vCPUs (AMD EPYC), summing to 2.0 min.", "BoltzTraP2, band interpolation and Boltzmann transport (6 atoms, 8 bands, 451 irreducible k-points): 25 s on 4 vCPUs (AMD EPYC).", "BoltzTraP2, band interpolation and search for valleys (6 atoms, 8 bands, 451 irreducible k-points): 20 s on 4 vCPUs (AMD EPYC).", "Together these used 39 vCPU-minutes."]}}